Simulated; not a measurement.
{"film": "amorphous InGaZnO₄ (cooled at 270 K/ps)", "defect": "none", "method": "Plane-wave PAW DFT in VASP 6.6.1, with the potentials In_d, Ga_d_GW, Zn, O and H, at 450 eV, in a periodic amorphous cell of about 72 metal atoms, made self-consistent at the one k-point (¼, ¼, ¼). Each run begins with a rough one in PBEsol, which in a charged cell gives a BRMIX warning, as it starts from neutral atoms. Every run is a single point at a structure that r²SCAN relaxed in our DFT code, in a cell that a learned potential had quenched. r²SCAN and LAK are meta-GGAs, and HSE06 is a screened hybrid. A shift is a core electron's binding energy, as XPS sees it, less its element's mean in the perfect cell. An initial-state shift has no hole, and is that of the depth of r²SCAN's 1s level, for the metals too. A shift with the hole comes from the cost in total energy of taking an electron from one atom's O 1s, In 3d, Ga 2p or Zn 2p shell and out of the cell, while the valence electrons relax, without spin, and the atoms and the other core electrons are held. That cost less the 1s level's depth is set against its mean over eight O, or two atoms of that metal, drawn at random from the perfect cell, and the difference is added to the initial-state shift. So a cell's drawn atoms of one element have the same mean shift in every method, and the methods' agreement on the metals is partly by construction. The crystals were relaxed in r²SCAN in VASP, and then run likewise. In, Ga and Zn count as bonded to O within 2.65, 2.35 and 2.5 Å, and to H within 2.45, 2.2 and 2.25, and H to O within 1.3.", "film's_making": "The film is modelled by 8 cubic, periodic and stoichiometric cells of 168 atoms, with no surface and no hydrogen of their own. A learned potential cooled each from a melt, at 270 K/ps from 1,900 to 700 K, at no pressure. r²SCAN relaxed the cells to zero pressure, though a cube keeps a shear stress of about 1 GPa, and aged them: it put a vacancy (neutral, and +2) or a proton at each O, or a hydride beside each metal atom, relaxed, undid that and relaxed again, and kept any form that was over 0.04 eV lower with no O–O or metal–metal bond. A wider search can still find lower ones. A sputtered or ALD film isn't made so, and its structure may differ.", "known_errors": "An initial-state shift can have the wrong sign beside a defect: in our first 450 or so defects, r²SCAN's hole added 0.4 to 1.0 eV at a hydroxyl, and took 0.3 to 1.0 eV from a metal with trapped electrons, 0.2 ± 0.1 from a hydride's metal and 0.1 ± 0.2 from an O beside a vacancy. Beside a charged defect that was alone, with no free carriers, the shifts would be roughly 0.2 eV higher for each positive charge and lower for each negative one, which can be 100% of them, and that isn't added. The few drawn atoms leave the zero of the shifts with a hole unsure by about 0.04 eV, or 8% of a shift of 0.5 eV. In five defects' cells, a cutoff of 600 eV or four k-points moved r²SCAN's shifts by at most 0.01 eV, or 2% of their mean size. Between gases, such shifts were within about 5% of those of PySCF with all electrons, though each metal had only two or three gases. No larger cell was tried, and no second code has repeated a film.", "lab_check": "Against hydroxyls' measured O 1s shifts in eight crystalline hydroxides and oxyhydroxides, r²SCAN's were 14% (0.16 eV) off on average, mostly too small, which passes our bar of 25%. LAK's and HSE06's were 12% off. In amorphous InGaZnO₄, ZnGa₂O₄ and ZnAl₂O₄, seven separations of O 1s from a metal's line, less the same in that metal's own oxide, were 92% (0.23 eV) off in r²SCAN, which misses that bar, though the sources themselves scatter by 0.1 to 0.3 eV. The shifts of metal–metal bonds in GaSe and InSe had the right sign and were 33% too small, but are too few for a test. No shift at a vacancy or a hydride was checked.", "series": "XPS shifts: perfect cells of amorphous InGaZnO₄ (cooled at 270 K/ps)", "cell": {"name": "cell 2", "atoms": "In24 Ga24 Zn24 O96", "side_Å": 13.05, "film's_density_g/cm³": 5.75}, "atoms": [{"line": "In 3d of atom 16", "neighbours": "O at 2.07, 2.08, 2.09, 2.14 and 2.26 Å; nearest metal Zn at 2.95 Å", "initial-state_shift_in_r²SCAN_eV": -0.08, "shift_with_the_hole_eV": {"r²SCAN": -0.06, "LAK": -0.08, "HSE06": -0.06}}, {"line": "In 3d of atom 17", "neighbours": "O at 2.12, 2.14, 2.16, 2.17 and 2.17 Å; nearest metal In at 3.02 Å", "initial-state_shift_in_r²SCAN_eV": 0.25, "shift_with_the_hole_eV": {"r²SCAN": 0.23, "LAK": 0.24, "HSE06": 0.23}}, {"line": "Ga 2p of atom 25", "neighbours": "O at 1.83, 1.86, 1.86 and 1.88 Å; nearest metal Zn at 3.03 Å", "initial-state_shift_in_r²SCAN_eV": 0.21, "shift_with_the_hole_eV": {"r²SCAN": 0.2, "LAK": 0.2, "HSE06": 0.2}}, {"line": "Ga 2p of atom 34", "neighbours": "O at 1.79, 1.86, 1.86 and 1.89 Å; nearest metal Zn at 3.11 Å", "initial-state_shift_in_r²SCAN_eV": 0.22, "shift_with_the_hole_eV": {"r²SCAN": 0.24, "LAK": 0.23, "HSE06": 0.24}}, {"line": "Zn 2p of atom 66", "neighbours": "O at 1.91, 1.96, 1.99 and 2.03 Å; nearest metal Zn at 2.91 Å", "initial-state_shift_in_r²SCAN_eV": -0.06, "shift_with_the_hole_eV": {"r²SCAN": -0.02, "LAK": 0.0, "HSE06": -0.01}}, {"line": "Zn 2p of atom 70", "neighbours": "O at 1.92, 1.97, 1.97 and 1.97 Å; nearest metal Zn at 2.98 Å", "initial-state_shift_in_r²SCAN_eV": -0.43, "shift_with_the_hole_eV": {"r²SCAN": -0.48, "LAK": -0.5, "HSE06": -0.49}}, {"line": "O 1s of atom 82", "neighbours_(and_how_many_O_each_metal_has)": "Ga at 1.84 Å (4 O), In at 2.05 Å (4 O), In at 2.20 Å (6 O)", "initial-state_shift_in_r²SCAN_eV": 0.26, "shift_with_the_hole_eV": {"r²SCAN": 0.26, "LAK": 0.3, "HSE06": 0.29}}, {"line": "O 1s of atom 88", "neighbours_(and_how_many_O_each_metal_has)": "Zn at 1.94 Å (4 O), In at 2.05 Å (5 O), In at 2.06 Å (5 O)", "initial-state_shift_in_r²SCAN_eV": -0.67, "shift_with_the_hole_eV": {"r²SCAN": -0.77, "LAK": -0.8, "HSE06": -0.8}}, {"line": "O 1s of atom 91", "neighbours_(and_how_many_O_each_metal_has)": "Ga at 1.86 Å (4 O), Zn at 1.95 Å (4 O), In at 2.09 Å (4 O)", "initial-state_shift_in_r²SCAN_eV": 0.52, "shift_with_the_hole_eV": {"r²SCAN": 0.56, "LAK": 0.58, "HSE06": 0.59}}, {"line": "O 1s of atom 109", "neighbours_(and_how_many_O_each_metal_has)": "Ga at 1.80 Å (4 O), Zn at 1.94 Å (4 O), In at 2.12 Å (5 O)", "initial-state_shift_in_r²SCAN_eV": 0.05, "shift_with_the_hole_eV": {"r²SCAN": 0.14, "LAK": 0.15, "HSE06": 0.14}}, {"line": "O 1s of atom 116", "neighbours_(and_how_many_O_each_metal_has)": "Ga at 1.80 Å (4 O), Zn at 1.93 Å (5 O), In at 2.10 Å (6 O)", "initial-state_shift_in_r²SCAN_eV": -0.57, "shift_with_the_hole_eV": {"r²SCAN": -0.46, "LAK": -0.48, "HSE06": -0.49}}, {"line": "O 1s of atom 143", "neighbours_(and_how_many_O_each_metal_has)": "Zn at 1.89 Å (4 O), Zn at 1.97 Å (5 O), In at 2.09 Å (6 O)", "initial-state_shift_in_r²SCAN_eV": -0.46, "shift_with_the_hole_eV": {"r²SCAN": -0.69, "LAK": -0.72, "HSE06": -0.73}}, {"line": "O 1s of atom 146", "neighbours_(and_how_many_O_each_metal_has)": "Ga at 1.84 Å (4 O), Zn at 1.98 Å (4 O), Zn at 2.15 Å (4 O), In at 2.20 Å (5 O)", "initial-state_shift_in_r²SCAN_eV": 0.36, "shift_with_the_hole_eV": {"r²SCAN": 0.35, "LAK": 0.32, "HSE06": 0.37}}, {"line": "O 1s of atom 155", "neighbours_(and_how_many_O_each_metal_has)": "Ga at 1.87 Å (4 O), Ga at 1.88 Å (4 O), In at 2.20 Å (6 O)", "initial-state_shift_in_r²SCAN_eV": 0.07, "shift_with_the_hole_eV": {"r²SCAN": 0.18, "LAK": 0.21, "HSE06": 0.19}}], "initial-state_shifts_of_all_its_atoms_in_r²SCAN_eV": {"In": {"atoms": 24, "standard_deviation": 0.25, "least": -0.56, "most": 0.56, "mean_by_neighbours,_where_three_or_more_have_them": {"the 11 with 5 O": 0.05, "the 12 with 6 O": -0.08}}, "Ga": {"atoms": 24, "standard_deviation": 0.27, "least": -0.5, "most": 0.55, "mean_by_neighbours,_where_three_or_more_have_them": {"the 21 with 4 O": 0.0, "the 3 with 5 O": 0.02}}, "Zn": {"atoms": 24, "standard_deviation": 0.33, "least": -0.62, "most": 0.81, "mean_by_neighbours,_where_three_or_more_have_them": {"the 19 with 4 O": -0.01, "the 3 with 5 O": -0.3}}, "O": {"atoms": 96, "standard_deviation": 0.38, "least": -0.8, "most": 0.89, "mean_by_neighbours,_where_three_or_more_have_them": {"the 4 with Ga2Zn": 0.3, "the 3 with Ga3": 0.64, "the 3 with GaZn2": -0.21, "the 9 with In2Ga": 0.01, "the 3 with In2Ga2": 0.28, "the 5 with In2GaZn": 0.18, "the 5 with In2Zn": -0.43, "the 7 with In2Zn2": -0.33, "the 4 with In3": -0.28, "the 4 with In3Zn": -0.06, "the 11 with InGa2": 0.07, "the 15 with InGaZn": -0.17, "the 12 with InGaZn2": 0.27, "the 3 with InZn2": -0.4}}}, "mean_binding_energy_of_O_1s_less_a_metal_line's,_less_the_same_in_its_crystalline_oxide_eV": {"In 3d, against In₂O₃": {"r²SCAN": 0.19, "LAK": 0.21, "HSE06": 0.14}, "Ga 2p, against β-Ga₂O₃": {"r²SCAN": -0.4, "LAK": -0.37, "HSE06": -0.43}, "Zn 2p, against ZnO": {"r²SCAN": -0.38, "LAK": -0.32, "HSE06": -0.35}}, "mean_seconds_for_one_hole_on_16_vCPUs,_with_the_last_two_starting_from_r²SCAN's_orbitals": {"the start in PBEsol": 251, "r²SCAN": 407, "LAK": 454, "HSE06": 2616}, "run_times": ["r²SCAN ground state, with core levels and field gradients, in VASP (168 atoms): 799 s on 16 vCPUs (AMD EPYC).", "single points with a core hole in r²SCAN, then LAK, then HSE06, in VASP, 14 runs (168 atoms): 2,918 to 4,629 s each on 16 vCPUs (AMD EPYC, Intel Xeon).", "LAK ground state, with core levels and field gradients, in VASP (168 atoms): 852 s on 16 vCPUs (Intel Xeon).", "HSE06 ground state, with core levels and field gradients, in VASP (168 atoms): 2,729 s on 16 vCPUs (Intel Xeon)."]}